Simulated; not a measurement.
{"material": "YCu₂ on Ga₂AsSb(001)", "family": "metallic compounds on III–V and II–VI semiconductors", "design": {"semiconductor": "Ga2AsSb", "face": "(001)", "contact": "YCu2"}, "name": "YCu₂ on Ga₂AsSb(001)", "semiconductor": "Ga2AsSb", "semiconductor_face": "(001)", "contact": "YCu2", "contact_structure": "relaxed from COD 2310298", "contact_space_group": "Imma", "spin": "none, so any magnetic order is left out", "terminating_element": null, "segregated_element": null, "method": "Periodic cells of alternating semiconductor and contact, each with two interfaces and its own orientation of the contact, which takes the strain. The learned potential PET-MAD chose each cell's endings and arrangement. Our DFT code then relaxed all but the semiconductor's middle in r²SCAN (with that build's own PAW datasets, at 480 eV). That build's own runs of the bulk crystals set its energies and levels against tables of the crystals' lattices, energies of formation and HSE06 band edges. Those tables and the comparison with measurements were made beforehand, with older builds of our DFT code. A barrier joins r²SCAN's Fermi level to the bulk's HSE06 band edges through the electrostatic potential in that middle, with spin–orbit coupling in the valence edge. It and the interface energy are means of the cell's two interfaces. The interface energy is against the bulk semiconductor and the strained contact, whose strain energy is the learned potential's, at the chemical potentials given, which are in the middle of any range that is left free, and against the pure element for any added atoms. That with no reservoir has each cell at the potentials that favour it least, of those that the two crystals allow with the difference between the two mixed elements held as given. A relaxation has settled once its forces are under 0.12 eV/Å and the next step promises under 0.03 eV, or once they are under 0.35 eV/Å and two steps have gained under 0.03 eV.", "check_against_measurements": {"summary": "This method failed its comparison with measurements on such contacts. Against 47 published barriers of cleanly laid contacts on III–V crystals, nearly all pure metals and two on an antimony-covered face, it was 0.30 eV off (root mean square), and 0.19 eV too low on average. The difference between two contacts on one crystal was 0.22 eV off, which is worse than the 0.17 eV of predicting none, though the difference between two semiconductors under one metal did beat that. These compounds, the ordered alloys and interface energies are unchecked. So these values are this method's, and aren't known to be a real contact's.", "properties": {}}, "notes": ["arsenic's chemical potential is against its layers as r²SCAN relaxed them, which lie much further apart than in grey arsenic", "every interface is clean and at 0 K; the search lets the outer 3 to 4 Å of each crystal mix, which for a reactive metal can take up most or all of the contact, as that may be only 11 Å thick", "the search is short and can miss the lowest arrangement, and the barriers have no image lowering or band bending", "the k-mesh is shifted to leave out the zone's centre, so states at a band's very edge aren't sampled; a negative barrier means that the Fermi level lies in the band, and its size is rough", "VASP supplied the band edges' small steps from the k-mesh to the true extrema, and the spin–orbit shift", "the two mixed elements' chemical potentials differ as the energies of formation of GaAs and GaSb do, or as nearly as the contact allows", "Ga₂AsSb is an ordered crystal, which stands for the alloy with equal parts", "a parent compound's calculated gap is 0.2 to 0.4 eV too narrow, so this crystal's is probably narrower than the real alloy's"], "caution": "Some of these results are doubtful; see the notes after them.", "electron_barrier_eV": -0.06, "hole_barrier_eV": 0.47, "hse06_band_gap_eV": 0.41, "interface_energy_J_per_m2": -0.67, "interface_energy_with_no_reservoir_J_per_m2": -0.42, "values_are": "means over the cells", "cells_without_a_result": 0, "barrier_standard_error_eV": 0.14, "barrier_standard_error_is": "from the 0.14 eV by which such a contact's cells usually scatter", "chemical_potentials_against_the_elements_eV": {"Ga": -0.2, "As": -0.63, "Sb": -0.2, "Y": -0.39, "Cu": -0.19}, "cells": [{"contact_face": "(011)", "contact_strains_percent": [3.7, -5.1], "area_angstrom2": 104.6, "formula": "As29Cu48Ga50Sb24Y31", "electron_barrier_eV": -0.06, "hole_barrier_eV": 0.47, "interface_energy_J_per_m2": -0.67, "depth_of_the_deepest_atom_whose_bonding_differs_from_the_bulks_angstrom": 4.4, "k_mesh": [4, 2, 1], "largest_force_eV_per_angstrom": 0.058, "relaxation_settled": true, "thickest_mixed_layer_angstrom": 3.9, "contact_atoms": 79, "contact_atoms_over_3.6_angstrom_from_the_semiconductors": 41, "structure_from_the_learned_potential": {"lattice_angstrom": [[0.0, 8.351, 0.0], [-12.527, 0.0, 0.0], [-5.33, -0.138, 38.527]], "species": ["Cu", "Cu", "Cu", "Cu", "Cu", "Cu", "Cu", "Cu", "Cu", "Cu", "Y", "Y", "Y", "Y", "Y", "As", "As", "Cu", "As", "As", "Ga", "Ga", "Cu", "As", "As", "Y", "Ga", "Y", "Y", "Y", "Y", "Ga", "Ga", "Cu", "Ga", "Ga", "Sb", "Sb", "Sb", "Sb", "Sb", "Sb", "Ga", "Ga", "Ga", "Ga", "Ga", "Ga", "As", "As", "As", "As", "As", "As", "Ga", "Ga", "Ga", "Ga", "Ga", "Ga", "Sb", "Sb", "Sb", "Sb", "Sb", "Sb", "Ga", "Ga", "Ga", "Ga", "Ga", "Ga", "As", "As", "As", "As", "As", "As", "Ga", "Ga", "Ga", "Ga", "Ga", "Ga", "Sb", "Sb", "Sb", "Sb", "Sb", "Sb", "Ga", "Ga", "Ga", "Ga", "Ga", "Ga", "As", "As", "As", "As", "As", "As", "Ga", "Ga", "Ga", "Ga", "Ga", "Ga", "Sb", "Sb", "Sb", "Sb", "Sb", "Sb", "Y", "Ga", "Ga", "Ga", "Ga", "Ga", "Ga", "As", "As", "As", "As", "As", "Ga", "Y", "Y", "Cu", "Cu", "Cu", "Y", "Y", "Cu", "Y", "Cu", "Cu", "Y", "Y", "Cu", "Cu", "Y", "Y", "Cu", "Y", "Cu", "Cu", "Cu", "Cu", "Cu", "Cu", "Cu", "Cu", "Cu", "Cu", "Cu", "Cu", "Cu", "Cu", "Cu", "Cu", "Y", "Y", "Y", "Y", "Y", "Y", "Y", "Y", "Y", "Y", "Cu", "Cu", "Cu", "Cu", "Cu", "Cu", "Cu", "Cu", "Cu", "Cu"], "cartesian_positions_angstrom": [[-11.067, 1.845, -17.929], [-0.623, 6.486, -17.55], [-3.093, 3.318, -17.613], [-5.794, 0.237, -17.524], [-8.233, 5.023, -17.343], [-0.177, 0.404, -16.732], [-10.124, 3.737, -16.668], [-2.769, 5.626, -16.905], [-7.733, 7.305, -16.598], [-5.126, 2.459, -16.679], [-0.525, 3.491, -16.33], [-5.534, 5.472, -16.27], [-10.469, 6.542, -16.145], [-7.859, 1.933, -16.074], [-3.003, 0.447, -16.15], [-10.631, 1.162, -15.735], [-5.803, 8.163, -15.16], [-3.48, 3.701, -15.243], [-0.792, 6.868, -15.165], [-5.887, 3.359, -14.37], [-3.086, 6.119, -14.494], [-10.561, 3.321, -14.348], [-7.768, 7.503, -13.918], [-1.893, 2.622, -13.825], [-10.097, 6.952, -13.317], [-12.235, 0.68, -13.383], [-9.101, 1.221, -13.189], [-8.211, 4.605, -13.117], [-0.092, 4.968, -13.057], [-6.102, 1.135, -12.612], [-4.022, 4.314, -12.406], [-2.309, 7.048, -12.114], [-6.319, 6.43, -12.026], [-10.466, 2.934, -11.908], [-2.198, 1.288, -11.664], [-10.372, 5.419, -11.247], [-8.286, 2.181, -10.529], [-12.434, 2.088, -10.423], [-4.343, 2.105, -10.258], [-4.265, 6.526, -10.267], [-0.175, 6.254, -10.235], [-8.186, 6.188, -10.072], [-8.388, 0.132, -8.782], [-12.449, 0.072, -8.708], [-4.175, 4.288, -8.685], [-0.073, 4.117, -8.675], [-8.289, 4.059, -8.601], [-4.194, 0.124, -8.501], [-10.411, 0.003, -7.302], [-10.454, 4.13, -7.327], [-6.327, 0.042, -7.276], [-6.224, 4.151, -7.257], [-2.036, 8.385, -7.294], [-2.115, 4.176, -7.284], [-10.435, 6.233, -5.934], [-10.446, 2.083, -5.909], [-6.271, 6.273, -5.908], [-6.254, 2.092, -5.875], [-2.084, 6.278, -5.91], [-2.094, 2.1, -5.893], [-8.351, 6.264, -4.326], [-8.351, 2.088, -4.326], [-4.176, 6.264, -4.326], [-4.176, 2.088, -4.326], [-12.527, 6.264, -4.326], [0.0, 2.088, -4.326], [-8.351, 8.351, -2.748], [-8.351, 4.176, -2.748], [-4.176, 8.351, -2.748], [-4.176, 4.176, -2.748], [0.0, 0.0, -2.748], [0.0, 4.176, -2.748], [-10.439, 0.0, -1.374], [-10.439, 4.176, -1.374], [-6.264, 0.0, -1.374], [-6.264, 4.176, -1.374], [-2.088, 8.351, -1.374], [-2.088, 4.176, -1.374], [-10.439, 6.264, -0.0], [-10.439, 2.088, -0.0], [-6.264, 6.264, -0.0], [-6.264, 2.088, -0.0], [-2.088, 6.264, -0.0], [-2.088, 2.088, -0.0], [-8.351, 6.264, 1.579], [-8.351, 2.088, 1.579], [-4.176, 6.264, 1.579], [-4.176, 2.088, 1.579], [-12.527, 6.264, 1.579], [0.0, 2.088, 1.579], [-8.351, 8.351, 3.158], [-8.351, 4.176, 3.158], [-4.176, 8.351, 3.158], [-4.176, 4.176, 3.158], [0.0, 0.0, 3.158], [0.0, 4.176, 3.158], [-10.439, 0.0, 4.531], [-10.439, 4.176, 4.531], [-6.264, 0.0, 4.531], [-6.264, 4.176, 4.531], [-2.088, 8.351, 4.531], [-2.088, 4.176, 4.531], [-10.404, 6.276, 5.866], [-10.635, 2.058, 5.874], [-6.222, 6.277, 5.978], [-6.213, 2.09, 5.872], [-2.115, 6.252, 5.921], [-2.017, 2.1, 5.908], [-12.48, 6.133, 7.418], [-8.499, 2.101, 7.326], [-4.098, 2.47, 7.415], [-8.388, 6.231, 7.605], [-0.047, 1.802, 7.72], [-4.061, 6.367, 7.768], [-6.406, 4.149, 8.79], [-11.812, 4.058, 8.85], [-4.187, 0.428, 8.996], [-8.487, 0.107, 9.024], [-9.342, 3.958, 9.058], [-0.172, 7.82, 9.415], [-3.681, 4.454, 9.757], [-6.408, 1.271, 10.013], [-10.26, 7.964, 10.864], [-2.841, 1.208, 11.031], [-5.475, 6.12, 11.105], [-0.264, 4.496, 11.087], [-8.026, 2.979, 11.107], [-2.567, 6.604, 11.575], [-0.053, 1.524, 11.585], [-2.37, 3.579, 11.689], [-12.32, 6.87, 11.753], [-4.903, 0.149, 11.803], [-10.073, 4.916, 11.814], [-5.107, 3.138, 11.996], [-9.788, 1.722, 12.098], [-7.651, 8.072, 12.077], [-7.259, 5.024, 12.163], [-0.849, 7.7, 13.833], [-0.548, 4.704, 13.964], [-3.004, 1.277, 13.972], [-3.29, 4.319, 13.964], [-10.926, 2.689, 14.021], [-10.647, 8.01, 14.053], [-5.445, 6.356, 14.054], [-5.831, 0.962, 14.092], [-8.141, 2.989, 14.131], [-8.343, 5.994, 14.137], [-0.289, 1.522, 14.896], [-2.685, 6.576, 14.875], [-10.358, 4.938, 14.914], [-5.275, 3.232, 14.917], [-7.836, 8.235, 14.985], [-4.428, 8.054, 16.052], [-9.524, 1.415, 16.073], [-1.916, 3.116, 15.993], [-6.962, 4.76, 16.001], [-12.041, 6.485, 16.048], [-1.393, 5.344, 16.967], [-6.444, 6.977, 16.91], [-11.479, 0.352, 16.969], [-3.894, 1.976, 16.747], [-8.932, 3.675, 16.949], [-1.709, 8.368, 17.019], [-6.697, 1.571, 16.952], [-11.696, 3.356, 16.964], [-4.116, 4.973, 16.89], [-9.256, 6.664, 17.025], [-4.617, 7.905, 18.994], [-9.575, 1.454, 19.054], [-2.01, 3.14, 19.033], [-7.029, 4.699, 18.927], [-12.185, 6.478, 19.127], [-4.895, 2.78, 18.788], [-9.887, 4.542, 19.206], [-2.414, 6.122, 19.19], [-7.383, 7.708, 19.261], [-12.425, 1.157, 19.179], [-1.867, 0.03, 20.16], [-6.68, 1.603, 20.053], [-11.848, 3.399, 20.097], [-4.261, 4.786, 20.068], [-9.453, 6.844, 20.066]]}, "structure_relaxed_in_r2scan": {"lattice_angstrom": [[0.0, 8.351, 0.0], [-12.527, 0.0, 0.0], [-5.287, -0.163, 38.557]], "species": ["Cu", "Cu", "Cu", "Cu", "Cu", "Cu", "Cu", "Cu", "Cu", "Cu", "Y", "Y", "Y", "Y", "Y", "As", "As", "Cu", "As", "As", "Ga", "Ga", "Cu", "As", "As", "Y", "Ga", "Y", "Y", "Y", "Y", "Ga", "Ga", "Cu", "Ga", "Ga", "Sb", "Sb", "Sb", "Sb", "Sb", "Sb", "Ga", "Ga", "Ga", "Ga", "Ga", "Ga", "As", "As", "As", "As", "As", "As", "Ga", "Ga", "Ga", "Ga", "Ga", "Ga", "Sb", "Sb", "Sb", "Sb", "Sb", "Sb", "Ga", "Ga", "Ga", "Ga", "Ga", "Ga", "As", "As", "As", "As", "As", "As", "Ga", "Ga", "Ga", "Ga", "Ga", "Ga", "Sb", "Sb", "Sb", "Sb", "Sb", "Sb", "Ga", "Ga", "Ga", "Ga", "Ga", "Ga", "As", "As", "As", "As", "As", "As", "Ga", "Ga", "Ga", "Ga", "Ga", "Ga", "Sb", "Sb", "Sb", "Sb", "Sb", "Sb", "Y", "Ga", "Ga", "Ga", "Ga", "Ga", "Ga", "As", "As", "As", "As", "As", "Ga", "Y", "Y", "Cu", "Cu", "Cu", "Y", "Y", "Cu", "Y", "Cu", "Cu", "Y", "Y", "Cu", "Cu", "Y", "Y", "Cu", "Y", "Cu", "Cu", "Cu", "Cu", "Cu", "Cu", "Cu", "Cu", "Cu", "Cu", "Cu", "Cu", "Cu", "Cu", "Cu", "Cu", "Y", "Y", "Y", "Y", "Y", "Y", "Y", "Y", "Y", "Y", "Cu", "Cu", "Cu", "Cu", "Cu", "Cu", "Cu", "Cu", "Cu", "Cu"], "cartesian_positions_angstrom": [[-11.174, 1.87, -17.874], [-0.669, 6.497, -17.553], [-3.113, 3.287, -17.616], [-5.835, 0.247, -17.553], [-8.245, 5.02, -17.361], [-0.202, 0.399, -16.65], [-10.146, 3.73, -16.658], [-2.828, 5.59, -16.951], [-7.746, 7.296, -16.579], [-5.14, 2.451, -16.67], [-0.602, 3.526, -16.298], [-5.556, 5.463, -16.261], [-10.449, 6.48, -16.13], [-7.849, 1.992, -16.078], [-3.043, 0.412, -16.198], [-10.549, 1.083, -15.778], [-5.871, 8.205, -15.201], [-3.476, 3.686, -15.242], [-0.766, 6.862, -15.155], [-5.875, 3.362, -14.37], [-3.086, 6.151, -14.538], [-10.548, 3.263, -14.347], [-7.829, 7.538, -13.926], [-1.904, 2.65, -13.751], [-10.113, 6.951, -13.312], [-12.24, 0.699, -13.435], [-9.09, 1.276, -13.216], [-8.182, 4.624, -13.155], [-0.066, 4.98, -13.072], [-6.112, 1.133, -12.619], [-4.022, 4.334, -12.442], [-2.272, 7.015, -12.093], [-6.289, 6.457, -12.036], [-10.452, 2.941, -11.888], [-2.161, 1.261, -11.629], [-10.362, 5.417, -11.231], [-8.281, 2.2, -10.527], [-12.402, 2.082, -10.401], [-4.314, 2.096, -10.276], [-4.269, 6.502, -10.242], [-0.175, 6.244, -10.201], [-8.162, 6.204, -10.086], [-8.417, 0.134, -8.811], [-12.431, 0.066, -8.709], [-4.149, 4.276, -8.708], [-0.088, 4.108, -8.67], [-8.271, 4.072, -8.617], [-4.194, 0.116, -8.513], [-10.41, -0.002, -7.286], [-10.447, 4.124, -7.331], [-6.34, 0.046, -7.294], [-6.208, 4.148, -7.257], [-2.03, 8.392, -7.296], [-2.117, 4.173, -7.26], [-10.433, 6.221, -5.939], [-10.445, 2.084, -5.911], [-6.268, 6.277, -5.924], [-6.253, 2.087, -5.882], [-2.085, 6.289, -5.915], [-2.092, 2.092, -5.89], [-8.351, 6.264, -4.326], [-8.351, 2.088, -4.326], [-4.176, 6.264, -4.326], [-4.176, 2.088, -4.326], [-12.527, 6.264, -4.326], [0.0, 2.088, -4.326], [-8.351, 8.351, -2.748], [-8.351, 4.176, -2.748], [-4.176, 8.351, -2.748], [-4.176, 4.176, -2.748], [0.0, 0.0, -2.748], [0.0, 4.176, -2.748], [-10.439, 0.0, -1.374], [-10.439, 4.176, -1.374], [-6.264, 0.0, -1.374], [-6.264, 4.176, -1.374], [-2.088, 8.351, -1.374], [-2.088, 4.176, -1.374], [-10.439, 6.264, 0.0], [-10.439, 2.088, 0.0], [-6.264, 6.264, 0.0], [-6.264, 2.088, 0.0], [-2.088, 6.264, 0.0], [-2.088, 2.088, 0.0], [-8.351, 6.264, 1.579], [-8.351, 2.088, 1.579], [-4.176, 6.264, 1.579], [-4.176, 2.088, 1.579], [-12.527, 6.264, 1.579], [0.0, 2.088, 1.579], [-8.351, 8.351, 3.158], [-8.351, 4.176, 3.158], [-4.176, 8.351, 3.158], [-4.176, 4.176, 3.158], [0.0, 0.0, 3.158], [0.0, 4.176, 3.158], [-10.439, 0.0, 4.531], [-10.439, 4.176, 4.531], [-6.264, 0.0, 4.531], [-6.264, 4.176, 4.531], [-2.088, 8.351, 4.531], [-2.088, 4.176, 4.531], [-10.416, 6.277, 5.877], [-10.611, 2.056, 5.881], [-6.195, 6.274, 5.995], [-6.214, 2.082, 5.884], [-2.127, 6.256, 5.929], [-2.025, 2.094, 5.917], [-12.498, 6.15, 7.427], [-8.489, 2.11, 7.347], [-4.112, 2.471, 7.399], [-8.391, 6.22, 7.578], [-0.03, 1.797, 7.698], [-4.058, 6.356, 7.771], [-6.367, 4.186, 8.816], [-11.834, 4.063, 8.865], [-4.177, 0.431, 9.018], [-8.488, 0.09, 9.03], [-9.347, 3.991, 9.053], [-0.157, 7.862, 9.407], [-3.702, 4.456, 9.794], [-6.405, 1.316, 9.981], [-10.262, 8.001, 10.87], [-2.837, 1.226, 11.047], [-5.523, 6.192, 11.087], [-0.272, 4.51, 11.088], [-8.049, 3.015, 11.106], [-2.598, 6.63, 11.658], [-0.083, 1.553, 11.616], [-2.389, 3.619, 11.711], [-12.333, 6.88, 11.71], [-4.914, 0.184, 11.774], [-10.107, 4.961, 11.883], [-5.134, 3.146, 12.012], [-9.818, 1.761, 12.101], [-7.643, 8.153, 12.08], [-7.277, 5.065, 12.154], [-0.834, 7.733, 13.827], [-0.551, 4.714, 13.968], [-3.021, 1.314, 13.959], [-3.295, 4.342, 13.988], [-10.92, 2.714, 14.041], [-10.64, 8.028, 14.039], [-5.481, 6.395, 14.076], [-5.83, 0.991, 14.104], [-8.16, 3.01, 14.15], [-8.359, 6.027, 14.143], [-0.293, 1.547, 14.856], [-2.682, 6.594, 14.855], [-10.365, 4.964, 14.93], [-5.283, 3.256, 14.918], [-7.838, 8.253, 14.984], [-4.418, 8.057, 16.065], [-9.522, 1.408, 16.083], [-1.91, 3.112, 16.004], [-6.963, 4.75, 16.019], [-12.033, 6.487, 16.045], [-1.371, 5.321, 16.974], [-6.418, 6.96, 16.896], [-11.466, 0.347, 16.964], [-3.871, 1.96, 16.768], [-8.919, 3.663, 16.962], [-1.675, 8.335, 16.956], [-6.673, 1.557, 16.958], [-11.692, 3.351, 16.967], [-4.085, 4.957, 16.883], [-9.242, 6.674, 17.027], [-4.571, 7.891, 19.025], [-9.572, 1.441, 19.066], [-2.035, 3.06, 19.065], [-7.002, 4.69, 18.951], [-12.161, 6.457, 19.146], [-4.884, 2.757, 18.824], [-9.863, 4.533, 19.212], [-2.386, 6.084, 19.206], [-7.356, 7.713, 19.224], [-12.409, 1.139, 19.172], [-1.813, -0.001, 20.171], [-6.629, 1.56, 20.105], [-11.82, 3.369, 20.094], [-4.242, 4.776, 20.095], [-9.408, 6.831, 20.068]]}}], "notes_on_the_results": {"notes": ["at electron barriers under 0.19 eV the Fermi level is inside r²SCAN's own conduction band, whose electrons may hold the barrier up", "in its cell the two crystals have mixed, so the interface isn't abrupt: the barrier there is that of the mixed layer found, and not of the contact's own crystal and face, and the interface energy includes the heat of that reaction, as far as this thin cell and short search let it go", "the search could add or remove atoms at the chemical potentials given, as if from a reservoir, and the interface energy includes what that gained; had the two crystals been their only source, with pure elements left over or the alloy's proportions shifted, the same cells would give −0.42 J/m², or less if those elements reacted in turn", "along (001) this ordered alloy is a stack of pure planes, and the search tried only three of each face's four endings, so which parent compound's layer meets the contact, and a surplus of up to a plane, may come from that limit or from only a slight preference"]}, "run_times": ["structure search with the learned potential PET-MAD, 2 runs (179 to 182 atoms): 978 to 1,295 s each on 16 vCPUs (AMD EPYC).", "r²SCAN relaxation of a contact's cell in our DFT code (182 atoms): 532 s on 32 vCPUs (Intel Xeon).", "r²SCAN single point of a contact's cell in our DFT code (182 atoms): 146 s on 32 vCPUs (Intel Xeon).", "r²SCAN single point of the bulk semiconductor in our DFT code (4 atoms): 6 s on 16 vCPUs (Intel Xeon).", "r²SCAN single points of the bulk references in our DFT code, 6 runs (1 to 6 atoms): 4 to 14 s each on 8 vCPUs (AMD EPYC, Intel Xeon).", "r²SCAN single points of the bulk references in our DFT code (2 atoms): 5 s on 16 vCPUs (AMD EPYC)."]}